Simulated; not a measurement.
{"formula": "Cu2WO4", "space_group": "P-1", "property": "Seebeck coefficient against doping and temperature", "of": {"carriers": "holes"}, "method": {"name": "Boltzmann equation at a constant relaxation time, on r²SCAN's bands with spin–orbit coupling", "program": "The DFT code and BoltzTraP2 26.3.1", "known_error": "In our only tests with gaps over 1 eV in r²SCAN, on three oxides and TiCoSb, whose gaps reach 2.2 eV, it fell short of all 14 measured coefficients, typically by a third."}, "notes": ["BoltzTraP2 interpolated the bands from 120 k-points that symmetry leaves distinct, and misses further points near the edges by about 2 meV.", "Each mass is that of one parabolic band with as many holes and the same conductivity or Seebeck coefficient. Those are of the holes alone, and count the undoped crystal's own among them.", "The values without an axis are for grains of all orientations side by side. In so low a symmetry the axes are the conductivity's principal ones, which are found anew at each doping and temperature.", "While one sign of carrier conducts, the coefficient depends on how the relaxation time changes with energy, and not on its length. The second set of values has scattering in proportion to the density of states, which in doped crystals missed measurements by more, nearly always falling short, and sometimes had the wrong sign.", "Doping only moves the Fermi level in the static crystal's bands, which is crude at 10²¹ per cm³. Phonon drag and polarons are left out, and whether the crystal can be so doped or so heated isn't calculated.", "The remaining notes are on the crystal's structure and ground state.", "r²SCAN binds monovalent Cu in oxides too weakly against divalent Cu and the metal, by about 0.1 eV for each Cu atom in our test against measurement. So it makes Cu₂O unstable against CuO and Cu, though the real one is stable.", "r²SCAN puts Cu's and Ag's filled d levels too high, so such a compound's gap is typically 0.8 to 1.5 eV too narrow, and can close."], "caution": "Some of these results are doubtful; see the notes after them.", "structure": {"cell": {"a": 5.861, "b": 7.891, "c": 8.141, "alpha": 110.18, "beta": 95.09, "gamma": 92.99}, "sites": [["Cu", "1a", 0, 0, 0], ["Cu", "1b", 0, 0, 0.5], ["Cu", "2i", 0.1282, 0.3616, 0.048], ["Cu", "2i", 0.1429, 0.2423, 0.3368], ["Cu", "2i", 0.2192, 0.7041, 0.4012], ["W", "2i", 0.3476, 0.638, 0.7748], ["W", "2i", 0.4913, 0.072, 0.82], ["O", "2i", 0.1342, 0.6644, 0.6026], ["O", "2i", 0.139, 0.5417, 0.8756], ["O", "2i", 0.2494, 0.0651, 0.6695], ["O", "2i", 0.28, 0.8216, 0.2472], ["O", "2i", 0.2921, 0.9226, 0.9488], ["O", "2i", 0.4196, 0.287, 0.0085], ["O", "2i", 0.4341, 0.1735, 0.2867], ["O", "2i", 0.4891, 0.4537, 0.6582]], "relaxed_in": "r²SCAN", "starting_structure": "a calculated one from the Open Quantum Materials Database"}, "values": {"net_doping_per_cm3": [1e+18, 1e+19, 1e+20, 1e+21], "seebeck_coefficient_microvolt_per_K": {"300 K": [724, 526, 328, 130], "600 K": [770, 572, 374, 173], "900 K": [-4, 574, 403, 204]}, "seebeck_coefficient_with_scattering_by_density_of_states_microvolt_per_K": {"300 K": [667, 469, 274, 102], "600 K": [758, 560, 362, 171], "900 K": [-176, 555, 398, 202]}, "seebeck_coefficient_by_axis_microvolt_per_K": {"best conducting": {"300 K": [721, 522, 324, 127], "600 K": [763, 564, 366, 164], "900 K": [-117, 577, 392, 192]}, "second": {"300 K": [727, 529, 332, 135], "600 K": [778, 580, 381, 182], "900 K": [113, 581, 412, 213]}, "third": {"300 K": [733, 534, 335, 128], "600 K": [785, 587, 389, 191], "900 K": [79, 553, 425, 229]}}, "conductivity_over_relaxation_time_1e18_per_ohm_m_s": {"300 K": [0.0029, 0.029, 0.28, 2.3], "600 K": [0.0016, 0.016, 0.16, 1.4], "900 K": [0.0031, 0.012, 0.12, 1.0]}, "conductivity_over_relaxation_time_by_axis_1e18_per_ohm_m_s": {"best conducting": {"300 K": [0.0051, 0.051, 0.5, 4.0], "600 K": [0.0028, 0.028, 0.27, 2.4], "900 K": [0.0044, 0.019, 0.19, 1.7]}, "second": {"300 K": [0.0024, 0.024, 0.24, 2.0], "600 K": [0.0014, 0.014, 0.14, 1.3], "900 K": [0.0029, 0.011, 0.11, 0.98]}, "third": {"300 K": [0.0011, 0.011, 0.11, 0.9], "600 K": [0.00069, 0.0069, 0.068, 0.6], "900 K": [0.0019, 0.0057, 0.053, 0.49]}}, "undoped_seebeck_coefficient_microvolt_per_K": {"600 K": -551, "900 K": -430}, "undoped_seebeck_coefficient_with_scattering_by_density_of_states_microvolt_per_K": {"600 K": -726, "900 K": -536}, "undoped_seebeck_coefficient_by_axis_microvolt_per_K": {"best conducting": {"600 K": -801, "900 K": -612}, "second": {"600 K": -425, "900 K": -254}, "third": {"600 K": -113, "900 K": -132}}, "undoped_conductivity_over_relaxation_time_1e18_per_ohm_m_s": {"600 K": 4.8e-05, "900 K": 0.0036}, "undoped_conductivity_over_relaxation_time_by_axis_1e18_per_ohm_m_s": {"best conducting": {"600 K": 7e-05, "900 K": 0.0059}, "second": {"600 K": 4.6e-05, "900 K": 0.003}, "third": {"600 K": 2.7e-05, "900 K": 0.0019}}, "undoped_carriers_of_each_sign_per_cm3": {"600 K": 7700000000000000.0, "900 K": 7.3e+17}, "fermi_level_below_the_valence_band_top_eV": {"300 K": [-0.17, -0.11, -0.05, 0.02], "600 K": [-0.39, -0.27, -0.15, -0.02], "900 K": [-0.59, -0.44, -0.26, -0.07]}, "conductivity_mass_in_electron_masses": {"300 K": [9.7, 9.8, 10, 12], "600 K": [17, 17, 17, 20], "900 K": [24, 24, 24, 27]}, "seebeck_mass_in_electron_masses": {"300 K": [6.0, 6.0, 5.9, 5.0], "600 K": [4.3, 4.3, 4.2, 3.8], "900 K": [3.6, 3.6, 3.6, 3.3]}, "highest_power_factor_over_relaxation_time_1e10_W_per_m_K2_s": {"300 K": 4.6, "600 K": 4.3, "900 K": 4.4}, "doping_at_that_power_factor_per_cm3": {"300 K": 5e+20, "600 K": 7e+20, "900 K": 1e+21}, "seebeck_coefficient_at_that_power_factor_microvolt_per_K": {"300 K": 190, "600 K": 200, "900 K": 204}, "gap_of_these_bands_eV": 1.24}, "ground_state": {"method": "r²SCAN", "program": "dft", "energy_above_hull_meV_per_atom": 54, "magnetic_order": "none"}, "notes_on_the_results": {"notes": ["The undoped crystal's own electrons and holes change the coefficient by 10 μV/K or more up to 10¹⁹ per cm³ at 900 K, and the second set's often at heavier doping and lower temperature too. Those values, of which some even have their sign reversed, hang on the gap, and on giving electrons and holes the same relaxation time. r²SCAN usually makes a gap too narrow. HSE06 gives these bands a gap of 2.29 eV.", "The holes are so heavy that they may hop rather than move in bands, which the calculation assumes.", "The bands have a gap of 1.24 eV, against a gap of 1.30 eV without spin–orbit coupling.", "Within 0.3 eV of their top, the valence bands have maxima at the zone-boundary point k = (0, 0.5, 0) (one valley), at the zone-boundary point k = (0, 0.5, 0) (one valley, 0.14 eV lower) and at Γ (one valley, 0.25 eV lower). Here k is in the reciprocal axes of the conventional cell. Valleys with a barrier of under 15 meV between them count as one.", "The undoped values hang on the gap, and the coefficient above all on the assumption that electrons and holes have the same relaxation time. At 600 K they hold only for a perfect crystal, since a real one's defects can outnumber so few carriers. At 600 K the coefficient can be tens of μV/K off, since the sums count no state over 18 kT from the Fermi level. At 300 K the gap is too wide for the sums to give them.", "The highest power factor is sought among the dopings of 10¹⁷ to 10²¹ per cm³ that give the coefficient the carriers' own sign, and leave the Fermi level within 0.5 eV of the gap. At 900 K it is still rising at one of those limits.", "The remaining notes are on the crystal's structure and ground state.", "The crystal's relaxation began in space group P1 with 28 atoms in the primitive cell, and ended within 0.03 Å of the higher symmetry of space group P-1.", "Learned potentials relaxed some other structures of this formula and put them higher, and DFT didn't calculate them, so one may still be lower."]}, "run_times": {"this_property": ["r²SCAN+SOC single point with band energies, 2 runs (28 atoms, 36 k-points): 49 s (bands at 87 k-points) and 1.8 min (bands at 61 k-points) on 16 vCPUs.", "BoltzTraP2, band interpolation and Boltzmann transport (28 atoms, 23 bands, 120 irreducible k-points): 5 s on 4 vCPUs (AMD EPYC).", "BoltzTraP2, band interpolation and search for valleys (28 atoms, 23 bands, 120 irreducible k-points): 2 s on 4 vCPUs (Intel Xeon).", "Together these used 42 vCPU-minutes."]}}